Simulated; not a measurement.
{"formula": "Ba3SrAs3", "space_group": "P2_13", "property": "orbital make-up of the electronic states", "method": {"name": "r²SCAN+rVV10, with Löwdin's projections of the states", "program": "our DFT code", "known_error": "In our tests on 61 crystals, our DFT code and VASP agreed within 0.05 eV on a centre and 1 point on a share nine times in ten, but another choice of orbitals often changes a share by 10 to 60% of itself, and typically moves a centre by 0.1 eV, or by 0.3 for an early metal's d and 0.7 for a metal's p."}, "notes": ["Our DFT code projects the states on free atoms' orbitals, made orthogonal by Löwdin's method, and our own script averages over energy, so counts and shares are approximate.", "A shell's centre is the mean energy of the middle 80% of its filled states, over all its element's atoms, and its marks are the means around their 10% and 90% points. Its count includes its share of the bonds, so a formally empty shell has one too.", "Energies are from the Fermi level, and states are counted down to −17 eV. A shell may have gaps between its marks, so its centre is a mean and needn't be a level. Weight in a distant band can pull a mark far out, and the centre too.", "Densities of states are of both spins, and are converged to about 5%, except beside narrow peaks and in dips. Those at the Fermi level are averaged over about 0.1 eV, so beside a steep edge they take in its tail.", "The rest of the states lies in shells that aren't named, such as most elements' outer s, or in no orbital, as between the atoms. Most metals' empty p shells aren't projected on, so their neighbours' counts and shares take in part of that weight.", "The empty d shells of Ba and Sr are projected on for the shares, and not for the counts.", "The d shells of Ba and Sr are wide enough to take in part of the neighbours' states, so their weight at the Fermi level can be too high.", "These states are calculated without spin–orbit coupling, which would split Ba 5p."], "caution": "The crystal's structure or ground state is in some doubt; see the notes after the results.", "values": {"filled_shells": {"Ba 5p": {"electrons_per_atom": 6.0, "centre_eV": -12.81, "lower_mark_eV": -13.3, "upper_mark_eV": -12.2}, "As 4s": {"electrons_per_atom": 1.8, "centre_eV": -8.83, "lower_mark_eV": -9.7, "upper_mark_eV": -8.7}, "As 4p": {"electrons_per_atom": 4.8, "centre_eV": -0.79, "lower_mark_eV": -1.7, "upper_mark_eV": -0.2}}, "states_at_the_fermi_level_per_eV_per_atom": 1.09, "mean_states_per_eV_per_atom_in_ranges_from_the_fermi_level": {"−1.5 to 0 eV": 1.36, "−0.3 to 0 eV": 1.36, "0 to 0.3 eV": 0.47, "0 to 1.5 eV": 0.095}, "shares_at_the_fermi_level_percent": {"As 4p": 78, "Ba 5d": 12, "Sr 4d": 5, "the rest": 4}, "states_at_the_fermi_level_per_eV_per_atom_of_its_element": {"Ba 5d": 0.32, "Sr 4d": 0.38, "As 4s": 0.008, "As 4p": 1.98}}, "structure": {"cell": {"a": 9.797}, "sites": [["Ba", "4a", 0.0718, 0.0718, 0.0718], ["Ba", "4a", 0.3199, 0.3199, 0.3199], ["Ba", "4a", 0.571, 0.571, 0.571], ["Sr", "4a", 0.8196, 0.8196, 0.8196], ["As", "12b", 0.0052, 0.7505, 0.12]], "relaxed_in": "r²SCAN+rVV10", "starting_structure": "a calculated one from the Alexandria database"}, "ground_state": {"method": "r²SCAN+rVV10", "program": "our DFT code", "energy_above_hull_meV_per_atom": 56, "magnetic_order": "ferromagnetic", "kind_of_order_is_decided_in_this_method": false}, "notes_on_the_results": {"notes": ["Within 1.5 eV of the Fermi level the density of states, per eV and atom and averaged over about 0.1 eV, is highest (1.86) at −0.90 eV. It stays above half of that from −1.13 to +0.03 eV. Within 1.5 eV of the Fermi level it is lowest (0.000) at +1.15 eV.", "The remaining notes are on the crystal's structure and ground state.", "The magnetic order is undecided, since the lowest states are too close to rank with confidence. DFT often gives a metal weak moments that the real one lacks, so this one's may not be real.", "The ground state's Fermi level lies about 0.4 eV below a gap of about 1.5 eV, with 4 holes between them for every 28 atoms."]}, "run_times": {"this_property": ["Our DFT code, r²SCAN+rVV10 single point with density of states, 4 runs (28 atoms, 7×7×7 k-mesh for the density of states, spin-polarised): from 11 min (4×4×4 k-mesh) to 28 min (6×6×6 k-mesh) on 16 vCPUs (Intel Xeon), summing to 70 min.", "Of these, the runs added for the analysis of the shells (methods run: r²SCAN+rVV10) used 11 vCPU-hours.", "Of these, the runs added for the analysis of the Fermi level (methods run: r²SCAN+rVV10) used 7.5 vCPU-hours.", "A calculation may also rest on runs that weren't added for it."]}}